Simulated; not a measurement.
{"formula": "Pd12In3Sb", "space_group": "P4/mmm", "property": "orbital make-up of the electronic states", "method": {"name": "r²SCAN, with Löwdin's projections of the states", "program": "our DFT code", "known_error": "In our tests on 61 crystals, our DFT code and VASP agreed within 0.05 eV on a centre and 1 point on a share nine times in ten, but another choice of orbitals often changes a share by 10 to 60% of itself, and typically moves a centre by 0.1 eV, or by 0.3 for an early metal's d and 0.7 for a metal's p."}, "notes": ["Our DFT code projects the states on free atoms' orbitals, made orthogonal by Löwdin's method, and our own script averages over energy, so counts and shares are approximate.", "A shell's centre is the mean energy of the middle 80% of its filled states, over all its element's atoms, and its marks are the means around their 10% and 90% points. Its count includes its share of the bonds, so a formally empty shell has one too.", "Energies are from the Fermi level, and states are counted down to −12 eV, or −17 for In 5s, In 5p, Sb 5s and Sb 5p. A shell may have gaps between its marks, so its centre is a mean and needn't be a level. Weight in a distant band can pull a mark far out, and the centre too.", "Densities of states are of both spins, and are converged to about 5%, except beside narrow peaks and in dips. Those at the Fermi level are averaged over about 0.1 eV, so beside a steep edge they take in its tail.", "The rest of the states lies in shells that aren't named, such as most elements' outer s, or in no orbital, as between the atoms. Most metals' empty p shells aren't projected on, so their neighbours' counts and shares take in part of that weight.", "These states are calculated without spin–orbit coupling, which would split In 5p and Sb 5p."], "values": {"filled_shells": {"Pd 4d": {"electrons_per_atom": 9.4, "centre_eV": -2.54, "lower_mark_eV": -4.4, "upper_mark_eV": -0.8}, "In 5s": {"electrons_per_atom": 1.1, "centre_eV": -5.89, "lower_mark_eV": -7.7, "upper_mark_eV": -0.6}, "In 5p": {"electrons_per_atom": 1.9, "centre_eV": -3.6, "lower_mark_eV": -5.7, "upper_mark_eV": -1.2}, "Sb 5s": {"electrons_per_atom": 1.6, "centre_eV": -9.74, "lower_mark_eV": -11.4, "upper_mark_eV": -1.2}, "Sb 5p": {"electrons_per_atom": 3.0, "centre_eV": -4.86, "lower_mark_eV": -6.3, "upper_mark_eV": -1.6}}, "states_at_the_fermi_level_per_eV_per_atom": 0.6, "mean_states_per_eV_per_atom_in_ranges_from_the_fermi_level": {"−1.5 to 0 eV": 1.3, "−0.3 to 0 eV": 0.9, "0 to 0.3 eV": 0.34, "0 to 1.5 eV": 0.3}, "shares_at_the_fermi_level_percent": {"Pd 4d": 74, "In 5s": 5, "In 5p": 5, "Sb 5p": 3, "the rest": 11}, "states_at_the_fermi_level_per_eV_per_atom_of_its_element": {"Pd 4d": 0.6, "In 5s": 0.18, "In 5p": 0.17, "Sb 5s": 0.041, "Sb 5p": 0.28}}, "structure": {"cell": {"a": 3.992, "c": 16.099}, "sites": [["Pd", "1a", 0, 0, 0], ["Pd", "1b", 0, 0, 0.5], ["Pd", "2g", 0, 0, 0.2516], ["Pd", "4i", 0, 0.5, 0.1249], ["Pd", "4i", 0, 0.5, 0.3759], ["In", "1c", 0.5, 0.5, 0], ["In", "2h", 0.5, 0.5, 0.248], ["Sb", "1d", 0.5, 0.5, 0.5]], "relaxed_in": "r²SCAN", "starting_structure": "a calculated one from the Alexandria database"}, "ground_state": {"method": "r²SCAN", "program": "our DFT code", "energy_above_hull_meV_per_atom": 21, "magnetic_order": "none"}, "notes_on_the_results": {"notes": ["Within 1.5 eV of the Fermi level the density of states, per eV and atom and averaged over about 0.1 eV, is highest (2.45) at the lower end of that range. Within 1.5 eV of the Fermi level it is lowest (0.18) at +0.45 eV."]}, "run_times": {"this_property": ["Our DFT code, r²SCAN single point with density of states (16 atoms, 243 k-points, 1,156-point k-mesh for the density of states): 22 s on 16 vCPUs (AMD EPYC)."]}}